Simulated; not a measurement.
{"material": "amorphous SiO₂/largely crystalline HfO₂ with an oxide layer of 75% Zr and 25% La", "family": "dipole layers between amorphous silica and largely crystalline hafnia", "design": {"dopant": "La", "codopant": "Zr", "share": 75}, "added_cations_1e14_per_cm2": {"La": 1.81, "Zr": 5.44}, "method": "Learned potentials made this structure. NEP89 quenched the two films, and PET-MAD relaxed them, and then, with every mass set to 25 u, melted the middle of the stack at 5000 K, held it at 3200 K for 4.5 ps, cooled it to 1400 K in 9 ps and then to 100 K, and relaxed it. r²SCAN at 500 eV (PAW, Γ point, dipole correction) then relaxed it for up to 12 steps, towards 0.12 eV/Å. Atoms tagged 0 stayed where the potentials put them, and those tagged 2 moved as one body. The undoped stacks' and crystalline oxides' values were calculated beforehand in the DFT code, with the same PAW files. A threshold shift is the vacuum step of a blank, which is the same stack with a layer of HfO₂, less this stack's.", "check_against_measurements": "This method missed its check: for six elements, differences between mean shifts were 0.32 V off, where 0.25 was allowed and predicting no change gives 0.44. That supports a large change's direction, and not its size. The other quantities are unchecked. No measured shift was compared for Zr.", "limits": "There is no silicon channel, gate metal or fixed charge, and the layer was put at the interface by hand. The potentials have no explicit long-range electrostatics. PET-MAD's energies favour large dipoles more than r²SCAN's do, so it probably exaggerates differences between layers. The slab's free faces can set its gap. The melt's height is fixed by an assumed volume for each oxide, which the added thickness mostly repeats.", "note": "This is one small glass. Its step scatters from glass to glass by 0.6 to 1.2 V, depending on the layer, so only the mean of many is a prediction. A state's shares are as the DFT code divides it among the atoms, and another division would give other shares.", "zero_of_the_shifts": "The blank only adds HfO₂ to HfO₂, which should shift nothing, yet its vacuum step lies 0.26 ± 0.05 V from that of the stack with no layer, for an unknown cause. So the zero of these shifts is unsure by about that much, and those from the blank were mostly more negative than the measured ones. This layer's mean shift is negative from the blank and positive from the stack with no layer, so the calculation doesn't show which way it moves a threshold.", "threshold_shift_of_all_cells_V": {"mean": -0.254, "standard_error": 0.067, "cells": 128, "mean_from_the_stack_with_no_layer": 0.01}, "r2SCAN": {"vacuum_step_hafnia_less_silica_eV": -1.312, "slab_gap_eV": 4.224, "highest_filled_state_shares": {"O": 0.94, "Si": 0.0, "Hf": 0.03, "Zr": 0.03, "La": 0.0}, "lowest_empty_state_shares": {"O": 0.4, "Si": 0.01, "Hf": 0.14, "Zr": 0.39, "La": 0.07}, "threshold_shift_V": -0.39, "largest_force_left_eV_per_angstrom": 0.112, "dopants": {"La": {"effective_coordination_number": 5.95, "oxygen_bond_angstrom": 2.432, "share_of_its_oxygens_on_Si": 0.08, "share_of_its_oxygens_on_Hf": 0.69}, "Zr": {"effective_coordination_number": 5.11, "oxygen_bond_angstrom": 2.072, "share_of_its_oxygens_on_Si": 0.43, "share_of_its_oxygens_on_Hf": 0.54}}, "Si_O_Si_bridges": 42, "oxygens_on_one_Si": 12, "O_O_bonds": 0}, "structure_from_the_learned_potentials": {"cell_angstrom": [10.5, 10.5, 29.0], "elements": "O O O O O Si Si Si Si O Si Si O O O O O O O O Si Si O O Si Si O O O O Si O O Si Si O O Si O O Si Si Si Si O Si O O O O O O Si Si O O O Si O O O O O Si O O O O O Si O O Hf O Hf Hf Hf Hf O O O O O O O O O O O Hf O O O O O O O O O O O O O O Hf Hf Hf O O O O O Hf Hf Hf O O O O O Hf Hf Hf Hf Hf Hf O Hf O Hf Hf O O O O O Hf Hf O O Hf O O O Zr O Zr O O Zr O La Zr O O O O O Zr O O O O O La Zr O", "tags": "01101001111001001110010101100011110000111111101110000111000000000011100122111121112121122122212112121221121221212121121212212222112211112122211211111111111111111111111", "positions_angstrom": [[1.5, 6.109, 8.518], [8.57, 1.017, 12.031], [8.507, 8.884, 11.47], [9.453, 1.032, 5.191], [10.492, 7.794, 10.042], [4.208, 8.184, 6.196], [9.647, 2.476, 5.986], [0.333, 3.277, 15.086], [10.056, 8.204, 11.581], [4.353, 10.091, 11.1], [8.192, 4.382, 9.4], [3.072, 6.487, 8.385], [7.533, 4.379, 7.887], [9.375, 2.894, 15.663], [8.498, 3.562, 5.572], [2.8, 2.696, 7.51], [2.204, 1.831, 9.741], [0.34, 1.907, 11.514], [4.919, 5.3, 11.777], [9.347, 2.106, 7.549], [7.524, 4.675, 6.301], [9.413, 1.727, 10.801], [7.769, 8.031, 7.63], [1.594, 4.208, 11.403], [6.704, 9.218, 7.66], [10.49, 6.655, 8.867], [7.271, 4.393, 12.999], [3.265, 4.152, 5.426], [8.193, 6.123, 5.916], [9.105, 8.671, 5.39], [1.773, 2.619, 11.128], [4.099, 1.719, 14.343], [9.382, 0.561, 9.663], [4.96, 9.22, 12.35], [9.963, 10.041, 5.702], [0.976, 9.902, 5.183], [5.645, 8.907, 6.475], [2.952, 1.328, 8.375], [5.204, 7.765, 11.779], [10.313, 6.86, 12.475], [6.154, 4.275, 11.85], [4.121, 6.619, 11.375], [7.624, 10.248, 11.623], [3.88, 2.853, 13.171], [9.383, 5.516, 9.328], [2.338, 2.895, 5.954], [6.456, 9.889, 12.766], [3.752, 6.689, 9.822], [6.906, 4.492, 10.406], [3.351, 7.867, 7.549], [0.69, 3.065, 5.821], [9.98, 10.101, 7.325], [4.397, 5.188, 6.064], [5.267, 10.39, 9.775], [5.78, 9.075, 8.992], [5.276, 2.948, 12.302], [5.934, 4.643, 5.861], [2.359, 10.478, 5.798], [3.961, 5.355, 7.632], [3.424, 9.337, 5.376], [2.252, 0.192, 7.43], [2.692, 1.472, 5.203], [4.458, 0.77, 8.638], [8.807, 7.499, 6.523], [10.143, 7.243, 7.386], [4.354, 6.725, 5.449], [0.378, 9.382, 12.364], [8.91, 3.061, 10.065], [6.698, 0.39, 10.423], [9.003, 0.622, 8.106], [7.481, 0.161, 7.676], [2.781, 6.814, 12.223], [3.961, 4.987, 23.388], [5.111, 3.236, 23.813], [8.147, 8.428, 19.663], [8.089, 1.363, 16.237], [3.039, 4.952, 16.036], [0.249, 10.251, 18.518], [10.361, 3.245, 23.817], [6.763, 3.193, 20.097], [4.476, 6.266, 16.588], [9.285, 3.301, 19.564], [2.669, 3.243, 23.764], [6.918, 3.291, 16.204], [5.431, 4.987, 21.999], [9.954, 6.476, 16.544], [1.486, 3.505, 16.198], [5.43, 8.489, 21.997], [10.357, 10.244, 23.812], [5.467, 10.349, 18.337], [7.916, 10.243, 23.762], [7.958, 8.492, 21.805], [5.432, 1.49, 21.994], [4.593, 1.747, 18.75], [2.666, 10.24, 23.76], [1.527, 10.272, 20.146], [1.879, 1.075, 17.893], [2.71, 1.495, 21.804], [10.422, 4.476, 14.091], [2.708, 8.494, 21.8], [9.305, 6.55, 19.526], [5.108, 10.239, 23.809], [5.106, 6.737, 23.812], [6.797, 6.753, 20.204], [5.479, 6.629, 18.42], [1.296, 10.245, 22.286], [2.861, 1.419, 19.682], [7.959, 4.991, 21.807], [10.357, 6.742, 23.813], [4.061, 6.829, 19.888], [7.914, 6.746, 23.763], [4.411, 8.527, 18.031], [6.55, 3.239, 22.287], [8.29, 1.581, 19.643], [1.3, 3.246, 22.289], [1.645, 8.566, 18.024], [4.525, 4.645, 18.859], [7.961, 1.495, 21.806], [9.349, 10.285, 20.007], [7.918, 3.243, 23.764], [5.731, 3.306, 17.912], [3.959, 8.488, 23.385], [9.209, 8.492, 23.39], [8.098, 4.887, 19.737], [6.546, 6.739, 22.288], [9.212, 4.992, 23.391], [2.665, 6.744, 23.756], [3.964, 1.489, 23.388], [4.248, 0.228, 16.445], [2.791, 5.123, 19.682], [6.547, 10.24, 22.287], [0.18, 8.494, 22.0], [6.96, 1.514, 18.035], [6.778, 10.122, 19.956], [1.52, 6.782, 20.145], [1.788, 10.163, 15.26], [9.213, 1.494, 23.392], [2.962, 8.492, 19.658], [0.182, 1.498, 22.001], [2.71, 4.989, 21.802], [1.294, 6.743, 22.284], [2.018, 3.252, 20.07], [6.914, 5.092, 18.13], [0.18, 4.993, 21.998], [7.967, 4.416, 14.835], [4.036, 3.183, 16.608], [1.376, 5.633, 12.981], [2.022, 5.585, 17.83], [4.321, 9.323, 13.824], [5.599, 0.348, 14.739], [9.575, 8.654, 18.076], [8.334, 8.048, 16.041], [0.339, 6.853, 18.175], [7.112, 1.475, 14.456], [1.033, 1.959, 14.41], [3.213, 4.143, 13.928], [6.736, 10.144, 16.305], [6.967, 8.088, 18.044], [0.356, 0.083, 13.967], [9.336, 10.338, 15.151], [7.463, 6.179, 15.207], [2.115, 6.348, 14.895], [4.047, 10.175, 19.868], [9.452, 1.092, 17.814], [3.192, 8.349, 15.893], [2.712, 1.599, 16.052], [2.848, 2.078, 12.197]]}, "structure_after_r2SCAN": {"cell_angstrom": [10.5, 10.5, 29.0], "elements": "O O O O O Si Si Si Si O Si Si O O O O O O O O Si Si O O Si Si O O O O Si O O Si Si O O Si O O Si Si Si Si O Si O O O O O O Si Si O O O Si O O O O O Si O O O O O Si O O Hf O Hf Hf Hf Hf O O O O O O O O O O O Hf O O O O O O O O O O O O O O Hf Hf Hf O O O O O Hf Hf Hf O O O O O Hf Hf Hf Hf Hf Hf O Hf O Hf Hf O O O O O Hf Hf O O Hf O O O Zr O Zr O O Zr O La Zr O O O O O Zr O O O O O La Zr O", "tags": "01101001111001001110010101100011110000111111101110000111000000000011100122111121112121122122212112121221121221212121121212212222112211112122211211111111111111111111111", "positions_angstrom": [[1.5, 6.109, 8.518], [8.604, 1.025, 12.018], [8.476, 8.918, 11.396], [9.453, 1.032, 5.191], [10.47, 7.862, 9.928], [4.208, 8.184, 6.196], [9.647, 2.476, 5.986], [0.3, 3.345, 14.826], [10.036, 8.287, 11.442], [4.345, 10.123, 11.048], [8.206, 4.418, 9.398], [3.072, 6.487, 8.385], [7.533, 4.379, 7.887], [9.352, 2.932, 15.358], [8.498, 3.562, 5.572], [2.8, 2.696, 7.51], [2.075, 1.802, 9.651], [0.352, 1.935, 11.484], [5.021, 5.376, 11.863], [9.347, 2.106, 7.549], [7.524, 4.675, 6.301], [9.419, 1.751, 10.774], [7.769, 8.031, 7.63], [1.478, 4.286, 11.198], [6.704, 9.218, 7.66], [10.497, 6.657, 8.841], [7.435, 4.539, 13.063], [3.265, 4.152, 5.426], [8.193, 6.123, 5.916], [9.105, 8.671, 5.39], [1.739, 2.706, 10.984], [3.962, 1.739, 14.07], [9.377, 0.567, 9.661], [4.972, 9.199, 12.232], [9.963, 10.041, 5.702], [0.976, 9.902, 5.183], [5.645, 8.907, 6.475], [2.952, 1.328, 8.375], [5.293, 7.792, 11.612], [10.28, 6.965, 12.352], [6.305, 4.397, 11.939], [4.194, 6.624, 11.342], [7.617, 10.288, 11.581], [3.932, 2.973, 12.992], [9.413, 5.519, 9.308], [2.338, 2.895, 5.954], [6.449, 9.88, 12.696], [3.801, 6.618, 9.798], [6.989, 4.61, 10.453], [3.351, 7.867, 7.549], [0.69, 3.065, 5.821], [9.98, 10.101, 7.325], [4.397, 5.188, 6.064], [5.286, 10.422, 9.754], [5.806, 9.094, 9.004], [5.417, 3.052, 12.308], [5.934, 4.643, 5.861], [2.359, 10.478, 5.798], [3.961, 5.355, 7.632], [3.424, 9.337, 5.376], [2.252, 0.192, 7.43], [2.692, 1.472, 5.203], [4.458, 0.77, 8.638], [8.807, 7.499, 6.523], [10.143, 7.243, 7.386], [4.354, 6.725, 5.449], [0.39, 9.486, 12.118], [8.899, 3.072, 10.044], [6.698, 0.466, 10.401], [9.003, 0.622, 8.106], [7.481, 0.161, 7.676], [2.848, 6.882, 12.163], [3.772, 5.01, 22.993], [4.922, 3.259, 23.418], [7.993, 8.448, 19.286], [7.963, 1.531, 15.887], [2.974, 4.98, 15.76], [0.084, 10.248, 18.111], [10.172, 3.269, 23.422], [6.571, 3.249, 19.703], [4.326, 6.348, 16.27], [9.09, 3.316, 19.182], [2.48, 3.266, 23.368], [6.97, 3.462, 15.983], [5.243, 5.01, 21.604], [9.465, 6.138, 16.252], [1.43, 3.517, 15.975], [5.242, 8.512, 21.601], [10.169, 10.268, 23.417], [5.281, 10.414, 18.012], [7.727, 10.266, 23.367], [7.769, 8.516, 21.41], [5.243, 1.513, 21.599], [4.405, 1.818, 18.435], [2.477, 10.263, 23.364], [1.335, 10.27, 19.75], [1.693, 1.073, 17.534], [2.521, 1.518, 21.409], [10.46, 4.596, 13.892], [2.52, 8.517, 21.405], [9.136, 6.575, 19.16], [4.919, 10.262, 23.414], [4.917, 6.76, 23.416], [6.622, 6.793, 19.829], [5.301, 6.701, 18.091], [1.108, 10.268, 21.891], [2.668, 1.449, 19.307], [7.77, 5.014, 21.412], [10.168, 6.765, 23.418], [3.852, 6.858, 19.539], [7.726, 6.769, 23.367], [4.238, 8.572, 17.705], [6.361, 3.262, 21.892], [8.113, 1.575, 19.262], [1.111, 3.269, 21.893], [1.451, 8.541, 17.608], [4.312, 4.704, 18.455], [7.772, 1.518, 21.411], [9.187, 10.249, 19.607], [7.729, 3.266, 23.369], [5.592, 3.369, 17.588], [3.77, 8.511, 22.99], [9.02, 8.515, 22.995], [7.929, 4.909, 19.362], [6.357, 6.762, 21.893], [9.023, 5.015, 22.996], [2.476, 6.767, 23.36], [3.775, 1.512, 22.993], [4.108, 0.28, 16.187], [2.59, 5.154, 19.304], [6.358, 10.264, 21.892], [-0.008, 8.517, 21.605], [6.769, 1.575, 17.672], [6.622, 10.192, 19.606], [1.291, 6.805, 19.725], [1.646, 10.261, 14.94], [9.024, 1.518, 22.996], [2.761, 8.518, 19.268], [-0.007, 1.521, 21.605], [2.521, 5.012, 21.407], [1.106, 6.766, 21.889], [1.816, 3.28, 19.686], [6.734, 5.18, 17.78], [-0.008, 5.016, 21.603], [8.066, 4.861, 14.955], [4.001, 3.219, 16.237], [1.333, 5.717, 12.776], [1.807, 5.618, 17.466], [4.267, 9.284, 13.662], [5.446, 0.385, 14.526], [9.429, 8.618, 17.636], [8.081, 8.286, 15.672], [0.1, 6.796, 17.749], [6.894, 1.559, 14.216], [1.04, 2.08, 14.1], [3.194, 4.24, 13.719], [6.618, 10.196, 16.038], [6.791, 8.163, 17.707], [0.23, 0.254, 13.642], [9.201, 10.468, 14.807], [7.088, 6.505, 14.921], [1.954, 6.4, 14.702], [3.849, 10.212, 19.509], [9.27, 1.103, 17.486], [3.012, 8.377, 15.581], [2.573, 1.64, 15.731], [2.989, 2.298, 11.881]]}, "run_times": ["melt and quench of 2 cells with the learned potential PET-MAD, 64 runs (167 atoms): 2,457 to 5,868 s each on 4 vCPUs (AMD EPYC, Intel Xeon).", "r²SCAN relaxation, 128 runs (167 atoms): 83 to 925 s each on 16 vCPUs (AMD EPYC, Intel Xeon).", "HSE06 single point, 4 runs (167 atoms): 431 to 597 s each on 16 vCPUs (AMD EPYC)."]}